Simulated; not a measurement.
{"title": "an adsorbed IrF₄ taking F from the terrace, and leaving as IrF₅, on Ir(111) with 9 F on the cell's terrace", "sort": "a metal adatom's uptake of a ligand, and its desorption", "process": "chemical etching, by neutral molecules or atoms in a vacuum, with no ions, light or solvent", "equation": "*IrF₄ + *F → IrF₅(g)", "notation": "A star marks an atom or group that is bound to the metal, and (g) one molecule in the gas. The adatom is written with every ligand that touches it, whether or not that also touches the terrace.", "surface": "Ir(111), with one Ir adatom as *IrF₄, and 9 further F on the terrace in each cell (8.8 per nm²). A learned potential relaxed 240 arrangements, and DFT 3 of the lowest that have just those ligands on the adatom, a further F near it and a whole terrace. The lowest that kept those ligands and the terrace in DFT began the search for paths. But the energies count from a form that r²SCAN+rVV10 puts about 0.24 eV lower. It came from a later check, which compared the minima that DFT had already met with any new ones that a learned potential proposed and DFT relaxed, with the further F at any distance. Another may be lower still.", "series": [{"series": "A metal's adatom takes a ligand from the terrace and desorbs (the element that it takes: F; the atoms of that element that it already has: 4; its other ligands, which are O atoms: 0; the atoms of that element on the cell's terrace: 9)", "what_changes": "the metal and its face", "here": "Ir on Ir(111)"}, {"series": "A metal's adatom takes a ligand from the terrace and desorbs (the metal and its face: Ir on Ir(111); the element that it takes: F; its other ligands, which are O atoms: 0; the atoms of that element on the cell's terrace: 9)", "what_changes": "the atoms of that element that it already has", "here": 4}, {"series": "A metal's adatom takes a ligand from the terrace and desorbs (the metal and its face: Ir on Ir(111); the element that it takes: F; the atoms of that element that it already has: 4; its other ligands, which are O atoms: 0)", "what_changes": "the atoms of that element on the cell's terrace", "here": 9}], "method": {"slab": "The slab was cut from the bulk crystal, with 4 atomic layers. The lowest 2 are held at the bulk's places. For this record DFT relaxed all but the 32 held atoms of the slab's 78 (Ir₆₅F₁₃), in a periodic cell of 10.84 by 10.84 Å at 120° (1.02 nm²) that is 22.5 Å high.", "dft": "Plane-wave PAW DFT, with a cutoff of 570 eV (around which the plane waves fade out), a 3×3 mesh of k-points shifted from Γ by 0.5 and 0.5 of a step, Gaussian smearing of 0.2 eV and a dipole correction. Each gas is one molecule in a box, at the same cutoff. Structures were converged on r²SCAN+rVV10's own forces, to 0.03 eV/Å unless a doubt says otherwise, by our optimiser, in which a learned potential only chooses the next point. Each energy is then a single point with a search for lower electronic states, magnetic ones included. The values in rev-vdW-DF2 and RPBE are such single points on r²SCAN+rVV10's structures, and not those methods' own minima or saddles. RPBE has no dispersion term, so can put a state that dispersion binds, as it does a large adsorbed molecule, far too high.", "search": "Paths were searched with the potential PET-MAD (PET-MAD-S 1.6, learned from r²SCAN without spin), with D3(BJ) added. From 6 choices of reacting atoms it relaxed 380 poses with the bonds half made, tried to climb from 12 of them to saddles, and drove the bonds from 40 other starts, and found 34 paths, repeats included. The choices were of these sorts: with F pulled along the terrace; with F pulled off the terrace. 4 of the lowest paths were then tried in DFT. The record gives the lowest, preferring those without side reactions. Each saddle has a negative curvature in DFT, and was followed down on both sides. A lower path, or another reaction altogether, may exist. Beside those counts, a second search from 44 new starts, with another learned potential, offered DFT one further path. A further search with the first potential set a terrace's F down all around the group, and pulled it in from 8 places where it came to rest. That gave no path, or none that looked clearly better, for DFT to follow. The path leaves out a move of over 1 Å on the terrace. So a learned potential tried 242 hops, turns and uptakes, in search of a whole route, with any minima that the terrace's symmetry or an exchange of like atoms relates taken as one. DFT sized 1 route, by a few steps of relaxation at new minima, and across the proposed modes of new saddles.", "zero_point_terms": "They are harmonic, from the vibrations of 9 atoms at and around the reacting bonds, with all the others held.", "warnings": "The optimiser's points go through the program's interface for dynamics, which can warn of a trajectory's energy whenever the search jumps to an unrelated structure. A real change of electronic state at a given structure shows against its single point, and is then listed as a doubt."}, "known_errors": ["This sort of step hasn't been checked against measurements. In a related check of 14 measured bonds of H, O, Cl and I atoms to metals, r²SCAN+rVV10 overbound by a mean 12% (28% in the four with a halogen), where RPBE erred by 5%.", "In 25 such steps whose site and path were searched again, from other seeds and harder, the barrier moved by a mean 0.09 eV (16%). It fell by 0.1 to 0.2 eV in four, and rose by 0.1 to 0.5 eV in six. ", "Energies are electronic ones, extrapolated to no smearing, with no zero-point, thermal or entropy terms and no spin–orbit coupling. They hold for this slab and coverage, and the slab's size wasn't varied for this case.", "The adatom stands for one that a step edge, an ion or earlier etching has supplied, and the cost of making it isn't included. Real metals often etch through a thicker reacted layer, or as dimers and trimers, which weren't calculated.", "In tests on other adsorbates, a slab of six planes bound them more strongly than this one, by a mean 0.11 eV in r²SCAN+rVV10 (5% for CO)."], "doubts": ["The leaving molecule has an open shell, for which semilocal DFT without spin–orbit coupling is less sure. That bears only on the energies to the gas.", "Some of these results are doubtful; see the notes after them."], "reacting_bonds": {"mechanism_searched": "The adatom binds one more F, which may also stay bound to the terrace. The path ends at the adsorbed IrF₅, if that has a minimum, and the desorption is then given only as an energy.", "bonds_to_form": ["Ir65–F72"], "bonds_free_to_break_or_stay": ["Ir57–F72", "Ir62–F72"]}, "outcome": "One saddle was found on the path. The step's largest rise is from the surface before the step to the products apart. The barrier counts from before a move of 2.5 Å to the path's start, whose own saddle wasn't located. At the path's end the new ligand is on 1 terrace atom.", "values": [{"quantity": "barrier", "definition": "The energy of the saddle less that of the surface before the step. The path itself starts 0.13 eV above the latter, and no saddle between those two was converged.", "eV": {"r²SCAN+rVV10": 0.79, "rev-vdW-DF2": 0.82, "RPBE": 1.0}, "agreement": "The slab's 2 methods with dispersion span 0.03 eV, or 4% of r²SCAN+rVV10's value.", "zero_point_term_to_add_eV": {"r²SCAN+rVV10": -0.01}}, {"quantity": "reverse barrier", "definition": "The energy of the saddle less that of the path's end.", "eV": {"r²SCAN+rVV10": 0.17, "rev-vdW-DF2": 0.18, "RPBE": 0.15}, "agreement": "The slab's 2 methods with dispersion span 0.01 eV, or 6% of r²SCAN+rVV10's value.", "zero_point_term_to_add_eV": {"r²SCAN+rVV10": -0.01}}, {"quantity": "largest rise", "definition": "Each method's own largest rise from one state to a later one, between the reactants and the products, among the states that it calculated. In r²SCAN+rVV10 it's from the surface before the step to the products apart.", "eV": {"r²SCAN+rVV10": 4.22, "rev-vdW-DF2": 3.54, "RPBE": 1.84}, "agreement": "The slab's 2 methods with dispersion span 0.68 eV, or 16% of r²SCAN+rVV10's value.", "zero_point_term_to_add_eV": {"r²SCAN+rVV10": -0.03}}, {"quantity": "reaction energy", "definition": "The energy of the products apart less that of the surface before the step. It's negative where the step releases energy. The surface after is the lowest of 3 relaxed forms.", "eV": {"r²SCAN+rVV10": 4.22, "rev-vdW-DF2": 3.54, "RPBE": 1.84}, "agreement": "The slab's 2 methods with dispersion agree on the sign, and span 0.68 eV, or 16% of r²SCAN+rVV10's value. RPBE, without dispersion, has the same sign as r²SCAN+rVV10.", "zero_point_term_to_add_eV": {"r²SCAN+rVV10": -0.03}}, {"quantity": "reaction energy before anything leaves", "definition": "The energy of the path's end less that of the surface before the step. The path's end may not be the adsorbed product's lowest form.", "eV": {"r²SCAN+rVV10": 0.62, "rev-vdW-DF2": 0.64, "RPBE": 0.85}, "agreement": "The slab's 2 methods with dispersion agree on the sign, and span 0.02 eV, or 3% of r²SCAN+rVV10's value. RPBE, without dispersion, has the same sign as r²SCAN+rVV10.", "zero_point_term_to_add_eV": {"r²SCAN+rVV10": 0.0}}, {"quantity": "desorption energy of what leaves", "definition": "The energy of the products apart less that of the path's end. It includes the surface's relaxation afterwards, and no barrier to it was searched for. The path's end may not be the adsorbed product's lowest form.", "eV": {"r²SCAN+rVV10": 3.6, "rev-vdW-DF2": 2.9, "RPBE": 0.99}, "agreement": "The slab's 2 methods with dispersion agree on the sign, and span 0.70 eV, or 19% of r²SCAN+rVV10's value. RPBE, without dispersion, has the same sign as r²SCAN+rVV10.", "zero_point_term_to_add_eV": {"r²SCAN+rVV10": -0.03}}, {"quantity": "reaction energy to the lowest adsorbed product found", "definition": "The energy of the lowest adsorbed product found, less that of the surface before the step. It came from a later check, which compared the minima that DFT had already met with any new ones that a learned potential proposed and DFT relaxed. No path to it is given. In it the adatom is on 2 terrace atoms, and has F at 1.88 Å (clear of the terrace), F at 1.97 Å (on 1 terrace atom), F at 1.97 Å (on 1 terrace atom), F at 2.01 Å (on 1 terrace atom) and F at 2.01 Å (on 1 terrace atom).", "eV": {"r²SCAN+rVV10": 0.4, "rev-vdW-DF2": 0.42, "RPBE": 0.56}, "agreement": "The slab's 2 methods with dispersion agree on the sign, and span 0.02 eV, or 5% of r²SCAN+rVV10's value. RPBE, without dispersion, has the same sign as r²SCAN+rVV10."}, {"quantity": "desorption energy from the lowest adsorbed product found", "definition": "The energy of the products apart less that of this adsorbed product. No barrier to it was searched for.", "eV": {"r²SCAN+rVV10": 3.82, "rev-vdW-DF2": 3.12, "RPBE": 1.28}, "agreement": "The slab's 2 methods with dispersion agree on the sign, and span 0.70 eV, or 18% of r²SCAN+rVV10's value. RPBE, without dispersion, has the same sign as r²SCAN+rVV10."}], "rate_constants": {"about": "log₁₀ of rates in s⁻¹ over one saddle at one site, by harmonic transition-state theory. Each takes its method's energies, and r²SCAN+rVV10's quantum vibrations of the atoms that the zero-point terms cover, with those under 50 cm⁻¹ raised to that. The spread is that of the methods with dispersion. It isn't the whole error, since tunnelling, other paths, anharmonic motion and the other atoms' entropy are left out. None is given where a barrier is too low for the theory, or from a molecule that the method binds by under 3kT. They haven't been checked against measurements, and aren't rates of growth or etching.", "tables": [{"of": "From the surface before the step over the saddle. The products lie above this saddle, so the whole step can be far slower.", "rates": [{"celsius": 25, "log10_per_second": {"r²SCAN+rVV10": -1.1, "rev-vdW-DF2": -1.6, "RPBE": -4.6}, "spread_in_decades": 0.5}, {"celsius": 250, "log10_per_second": {"r²SCAN+rVV10": 4.6, "rev-vdW-DF2": 4.3, "RPBE": 2.6}, "spread_in_decades": 0.3}, {"celsius": 600, "log10_per_second": {"r²SCAN+rVV10": 7.6, "rev-vdW-DF2": 7.5, "RPBE": 6.4}, "spread_in_decades": 0.1}]}, {"of": "Backwards from the path's end over the saddle.", "rates": [{"celsius": 25, "log10_per_second": {"r²SCAN+rVV10": 9.8, "rev-vdW-DF2": 9.7, "RPBE": 10.2}, "spread_in_decades": 0.1}, {"celsius": 250, "log10_per_second": {"r²SCAN+rVV10": 11.0, "rev-vdW-DF2": 11.0, "RPBE": 11.2}, "spread_in_decades": 0.0}, {"celsius": 600, "log10_per_second": {"r²SCAN+rVV10": 11.7, "rev-vdW-DF2": 11.6, "RPBE": 11.8}, "spread_in_decades": 0.1}]}]}, "notes": ["In the surface after the step the other adsorbed F atoms are in the lowest arrangement that was relaxed for this record, so the energies to the gas include their rearranging."], "states": {"about": "All of these are r²SCAN+rVV10's, unless a key names another method. An atom's number is its place in the cell, and a bonded neighbour is any atom within about 1.3 times the sum of the covalent radii, which at a saddle can be a mere contact. Energies count from the surface before the step, with any arriving gas far away. An imaginary wavenumber is from DFT's curvature along a direction that the optimiser's model gave, so its size is a lower limit. Atoms' moments are Hirshfeld's. Where a molecule has no bound empty level, its LUMO is a state of its box. A d band's centre is taken from 10 eV below the Fermi level to 5 eV above. The dipole is the whole cell's, and is positive where its positive end is on top.", "in_order": [{"state": "the surface before the step", "is": "a minimum", "energy_eV": 0.0, "lengths_Å": {"Ir65–F72": 4.93, "Ir57–F72": 3.28, "Ir62–F72": 1.89}, "bonded_neighbours_Å": {"Ir57": "9 Ir at 2.65 to 2.74", "Ir62": "F72 1.89, 9 Ir at 2.66 to 2.77", "Ir65": "F66 1.87, F68 1.87, F69 1.99, F67 1.99, Ir53 2.50", "F72": "Ir62 1.89"}, "bader_charges_e": {"Ir57": 0.08, "Ir62": 0.41, "Ir65": 1.59, "F72": -0.49}, "moments_muB": {"cell": 1.18, "Ir57": 0.01, "Ir62": 0.0, "Ir65": 0.82, "F72": 0.0}, "work_function_eV": 7.68, "d_band_centres_from_the_fermi_level_eV": {"Ir57": -2.48, "Ir62": -2.75, "Ir65": -1.89}, "dipole_e_Å": -1.12}, {"state": "the path's start", "is": "a minimum", "energy_eV": 0.13, "lengths_Å": {"Ir65–F72": 3.45, "Ir57–F72": 1.91, "Ir62–F72": 3.23}, "other_bonds_since_the_reactants": "Ir49–F68 and Ir52–Ir65 formed"}, {"state": "the saddle", "is": "a saddle", "energy_eV": 0.79, "lengths_Å": {"Ir65–F72": 2.47, "Ir57–F72": 2.03, "Ir62–F72": 3.6}, "angles_deg": {"Ir57–F72–Ir65": 111, "Ir62–F72–Ir65": 146}, "imaginary_wavenumber_per_cm": 144, "bonded_neighbours_Å": {"Ir57": "F72 2.03, 9 Ir at 2.65 to 2.76", "Ir62": "9 Ir at 2.63 to 2.76", "Ir65": "F66 1.87, F67 1.93, F69 1.99, F68 2.04, Ir53 2.49, Ir52 2.79, Ir56 3.02", "F72": "Ir57 2.03"}, "bader_charges_e": {"Ir57": 0.32, "Ir62": 0.07, "Ir65": 1.6, "F72": -0.57}, "work_function_eV": 7.99, "dipole_e_Å": -1.3, "other_bonds_since_the_reactants": "Ir49–F68 formed"}, {"state": "the path's end", "is": "a minimum", "energy_eV": 0.62, "lengths_Å": {"Ir65–F72": 2.04, "Ir57–F72": 2.33, "Ir62–F72": 3.91}, "bonded_neighbours_Å": {"Ir57": "F72 2.33, 9 Ir at 2.64 to 2.76", "Ir62": "9 Ir at 2.63 to 2.76", "Ir65": "F66 1.87, F69 1.97, F67 1.97, F72 2.04, F68 2.06, Ir53 2.51, Ir52 2.79, Ir56 2.82", "F72": "Ir65 2.04, Ir57 2.33"}, "bader_charges_e": {"Ir57": 0.2, "Ir62": 0.07, "Ir65": 1.67, "F72": -0.58}, "work_function_eV": 8.17, "dipole_e_Å": -1.4, "other_bonds_since_the_reactants": "Ir49–F68 formed"}, {"state": "the surface after the step", "is": "a minimum", "bonded_neighbours_Å": {"Ir57": "9 Ir at 2.64 to 2.74", "Ir62": "9 Ir at 2.65 to 2.76"}, "bader_charges_e": {"Ir57": 0.01, "Ir62": 0.05}, "work_function_eV": 7.66, "dipole_e_Å": -1.12}, {"state": "the leaving gas", "is": "a molecule of IrF₅", "lengths_Å": {"Ir65–F72": 1.86}, "bonded_neighbours_Å": {"Ir65": "F69 1.84, F66 1.85, F67 1.85, F72 1.86, F68 1.86", "F72": "Ir65 1.86"}, "bader_charges_e": {"Ir65": 2.38, "F72": -0.45}, "moments_muB": {"molecule": 2.0, "Ir65": 1.27, "F66": 0.22, "F67": 0.22}, "homo_lumo_gap_eV": {"r²SCAN+rVV10": 0.95}}]}, "structures": {"about": "Positions in Å of the reacting groups and the atoms that hold them, with the vacuum along +z. The minima and saddles are r²SCAN+rVV10's. The slab is periodic in its plane, so two bonded atoms may be printed a cell apart.", "the path's start": "Ir49 0.01 6.30 12.59; Ir52 1.36 3.91 12.65; Ir53 2.71 6.30 12.54; Ir56 4.06 3.93 12.60; Ir57 5.41 6.30 12.58; Ir62 6.75 8.60 12.54; Ir65 2.13 5.36 14.79; F66 2.85 6.90 15.57; F67 1.23 3.61 14.70; F68 0.37 6.31 14.68; F69 3.81 4.26 14.67; F72 5.41 6.40 14.49", "the saddle": "Ir49 0.04 6.29 12.61; Ir52 1.34 3.91 12.63; Ir53 2.70 6.31 12.50; Ir56 4.08 3.89 12.58; Ir57 5.36 6.30 12.61; Ir62 6.73 8.59 12.55; Ir65 2.51 5.29 14.76; F66 2.87 5.96 16.47; F67 1.22 3.85 14.76; F68 0.77 6.35 14.70; F69 4.01 3.99 14.68; F72 4.71 6.38 14.54", "the path's end": "Ir49 0.06 6.29 12.61; Ir52 1.34 3.90 12.62; Ir53 2.72 6.33 12.47; Ir56 4.07 3.91 12.62; Ir57 5.37 6.30 12.61; Ir62 6.74 8.58 12.55; Ir65 2.68 5.19 14.71; F66 2.66 5.50 16.56; F67 1.25 3.83 14.72; F68 0.96 6.32 14.67; F69 4.13 3.86 14.72; F72 4.36 6.35 14.71"}, "notes_on_the_results": {"doubts": ["The program warned of the electronic state or energy of the lowest adsorbed product (unconfirmed state).", "The program warned of the electronic state or energy of the path's start (unconfirmed nonmagnetic state).", "The program warned of the electronic state or energy of the saddle (unconfirmed nonmagnetic state).", "The program warned of the electronic state or energy of the path's end (unconfirmed nonmagnetic state).", "The program warned of the electronic state or energy of the surface after the step (unconfirmed nonmagnetic state)."]}, "run_times": ["search for an adatom's site with the learned potential PET-MAD and D3(BJ), 2 runs (78 atoms): 908 to 962 s each on 16 vCPUs (AMD EPYC).", "r²SCAN+rVV10 relaxation, with the learned potential PET-MAD choosing the steps, 13 runs (72 to 78 atoms): 128 to 3,080 s each on 16 vCPUs (AMD EPYC, AMD EPYC 9755, Intel Xeon, Intel Xeon 6975P-C).", "r²SCAN+rVV10 single point, with a search for lower electronic states, 16 runs (72 to 78 atoms): 1,301 to 4,901 s each on 16 vCPUs (AMD EPYC, AMD EPYC 9755, Intel Xeon, Intel Xeon 6975P-C).", "r²SCAN+rVV10 relaxations of a molecule in the DFT code, from several shapes and spins (6 atoms): 830 s on 8 vCPUs (AMD EPYC).", "starts for a second search with the learned potential PET-MAD and D3(BJ), 2 runs (78 atoms): 278 to 548 s each on 8 vCPUs (AMD EPYC, Intel Xeon).", "searches for saddles and their ends with a learned potential, and not DFT, 7 runs (78 atoms): 18 to 80 s each on one shared H100.", "single points on a second search's paths with the learned potential PET-MAD and D3(BJ), 2 runs (78 atoms): 80 to 87 s each on 4 vCPUs (AMD EPYC, Intel Xeon).", "search for the step's paths with the learned potential PET-MAD and D3(BJ), 2 runs (78 atoms): 2,033 to 2,287 s each on 16 vCPUs (Intel Xeon).", "r²SCAN+rVV10 search for saddles and their ends in the DFT code, with the learned potential PET-MAD choosing the steps (78 atoms): 1,659 s on 16 vCPUs (AMD EPYC).", "relaxations with the learned potential PET-MAD and D3(BJ) (72 atoms): 326 s on 8 vCPUs (AMD EPYC).", "r²SCAN+rVV10 relaxation of a molecule in the DFT code, with the learned potential PET-MAD choosing the steps, 2 runs (6 atoms): 204 to 691 s each on 8 vCPUs (AMD EPYC 9755, Intel Xeon).", "r²SCAN+rVV10 single point of a molecule in the DFT code, with a search for lower electronic states, 2 runs (6 atoms): 36 to 58 s each on 8 vCPUs (AMD EPYC, AMD EPYC 9755).", "rev-vdW-DF2 single point of a molecule in the DFT code, with a search for lower electronic states (6 atoms): 68 s on 8 vCPUs (Intel Xeon).", "RPBE single point of a molecule in the DFT code, with a search for lower electronic states (6 atoms): 45 s on 8 vCPUs (Intel Xeon).", "rev-vdW-DF2 single point, with a search for lower electronic states, 2 runs (78 atoms): 710 to 811 s each on 16 vCPUs (AMD EPYC 9755).", "RPBE single point, with a search for lower electronic states, 2 runs (78 atoms): 536 to 1,048 s each on 16 vCPUs (AMD EPYC 9755, Intel Xeon 6975P-C).", "rev-vdW-DF2 single points on 3 structures in the DFT code, with a search for lower electronic states (78 atoms): 2,487 s on 16 vCPUs (AMD EPYC 9755).", "RPBE single points on 3 structures in the DFT code, with a search for lower electronic states (78 atoms): 2,259 s on 16 vCPUs (AMD EPYC 9755).", "r²SCAN+rVV10 force constants by finite differences in the DFT code, 4 runs (72 to 78 atoms): 566 to 7,433 s each on 16 vCPUs (AMD EPYC, AMD EPYC 9755, Intel Xeon).", "r²SCAN+rVV10 force constants by finite differences in the DFT code (6 atoms): 640 s on 8 vCPUs (Intel Xeon).", "search for paths from an adatom's other sides with the learned potential PET-MAD and D3(BJ) (78 atoms): 1,232 s on 16 vCPUs (AMD EPYC).", "relaxations with a learned potential, and not DFT (78 atoms): 1 s on one shared H100.", "r²SCAN+rVV10 rough relaxation of a proposed saddle across its mode in the DFT code, with the learned potential PET-MAD choosing the steps, 3 runs (78 atoms): 1,306 to 3,736 s each on 16 vCPUs (AMD EPYC 9755).", "r²SCAN+rVV10 rough relaxation of a proposed minimum in the DFT code, with the learned potential PET-MAD choosing the steps, 2 runs (78 atoms): 1,359 to 3,933 s each on 16 vCPUs (AMD EPYC 9755)."]}